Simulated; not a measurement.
{"formula": "BaSr3F8", "space_group": "Pm-3m", "property": "point defect", "of": {"defect": "Sr vacancy"}, "method": {"name": "r²SCAN supercell at one k-point, searched from several starting structures in PBEsol, corrected for its size, and set against HSE06's band edges", "program": "VASP 6.6.1, with our DFT code for the band edges and the permittivity, and pydefect 0.10.1 for the correction", "known_error": "This sort of defect wasn't checked systematically, but donors' levels deeper than 0.1 eV were 0.4 eV from measured ones on average, and anion vacancies' 0.6 eV, and localised holes were up to 0.8 eV too deep; formation energies were 0.5 eV off for Schottky and Frenkel pairs, nearly all in halides, and a like calculation of neutral oxygen vacancies was 0.8 eV off."}, "notes": ["At a charge of 0 or above, the vacancy's holes can bond the anions around it in many ways. So further starting structures brought those anions together, or moved one towards the empty site. The most promising new structures, if any, were also relaxed in r²SCAN, and count where it finds them clearly lower. A still lower one isn't ruled out.", "The remaining notes are on the crystal's structure and ground state.", "The gap of a halide in r²SCAN is typically 25 to 35% too narrow, by our tests."], "caution": "Some of these results are doubtful; see the notes after them.", "values": {"host_band_gap_eV": 8.62, "stable_charges": [0, -1, -2], "further_charges_may_be_stable": true, "transition_levels": [{"charges": "0/-1", "above_valence_band_eV": null, "below_conduction_band_eV": null}, {"charges": "-1/-2", "above_valence_band_eV": 3.07, "below_conduction_band_eV": 5.56, "kind": "hole localised at the defect"}], "formation_energy_with_fermi_level_at_valence_band_top_eV": {"0": null, "-1": 4.37, "-2": 7.44}, "formation_energy_with_fermi_level_in_mid_gap_eV": -1.19, "growth_for_these_energies": {"favours_the_defect": "most", "chemical_potentials_from_elements_at_0_K_eV": {"Sr": -10.54}, "in_equilibrium_with": ["the phases into which the crystal would decompose, in its place", "F₂ gas at 1000 K and 1 bar", "solid SrF₂ from the Materials Project"]}, "opposite_growth": {"chemical_potentials_from_elements_at_0_K_eV": {"Sr": -0.17}, "in_equilibrium_with": ["the phases into which the crystal would decompose, in its place", "elemental Ba", "solid BaF₂ from the Materials Project", "solid SrF₂ from the Materials Project"], "adds_to_formation_energy_eV": 10.37}, "unpaired_electrons": {"-1": 1, "-2": 0}, "capture_of_a_carrier": {"charge_before": -1, "captures": "electron", "zero_phonon_line_eV": 5.56, "relaxation_energy_eV": 2.65, "mean_phonon_energy_meV": 47, "huang_rhys_factor": 56.3, "classical_barrier_to_nonradiative_capture_eV": 0.8, "emission_peak_if_radiative_eV": 2.91, "emission_width_at_300_K_eV": 0.98}}, "structure": {"cell": {"a": 5.894}, "sites": [["Ba", "1a", 0, 0, 0], ["Sr", "3c", 0, 0.5, 0.5], ["F", "8g", 0.2574, 0.2574, 0.2574]], "relaxed_in": "r²SCAN", "starting_structure": "a calculated one from the Alexandria database"}, "ground_state": {"method": "r²SCAN", "program": "our DFT code", "energy_above_hull_meV_per_atom": 14, "magnetic_order": "none"}, "notes_on_the_results": {"notes": ["Charges from +2 to −2 were calculated, in a supercell of 48 atoms whose images lie 10.2 Å apart. There, at one mean-value k-point, away from Γ, VASP relaxed 26 defect structures with PBEsol, and then, with r²SCAN, the best at each charge that the defect held. A relaxation stops, often at its first step in the second functional, once it is predicted to gain under 4 meV more in the first or 8 meV in the second, and that gain is counted. One that runs out of steps may have up to 50 meV left. The size correction (after Kumagai and Oba) uses a static permittivity of 7.0.", "Aligned by the mean electrostatic potential, HSE06's valence-band top lies 1.02 eV below r²SCAN's, and its conduction-band bottom 0.39 eV above r²SCAN's, whose gap is 7.22 eV with the supercell's settings. Unless it is said below, a deep level stays put while those edges move, so its depth changes by that edge's shift.", "The level (0/−1) isn't given: a further hole may well be held like the one before it, but this method can't show how deeply. At the level (−1/−2) the hole is localised on a pair of F that were 2.71 Å apart. Its energy is taken from the orbital that it empties, in the distorted cell with that orbital filled, since r²SCAN would spread it out, and moves with the valence-band top from r²SCAN to HSE06. It isn't known whether the defect can turn positive.", "At a charge of −2, its 8 nearest F (at first 2.53 Å away) move about 0.3 Å outwards. At a charge of −1 the defect has the localised hole. It is shared by two F, which close from 2.71 to 2.00 Å and hold 60% and 37% of its orbital.", "These energies put the crystal 14 meV per atom above its competing phases of other formulas, which is within the functional's error, so it is taken as level with them, which narrows the chemical potentials' range or fixes them.", "At a charge of −1 the defect can capture an electron from the conduction-band bottom, which frees 5.56 eV. The atoms then move, by 5.1 amu^½ Å in mass-weighted distance, and give 2.65 eV to phonons, so the emission peaks at 2.91 eV. Of that relaxation, 0.53 eV is the correction for the cell's size, mostly for the ions' polarisation beyond it. The motion and its forces are only those within the cell. By the forces that set off that motion, the phonons' mean energy is 47 meV, and so the Huang–Rhys factor is 56. That makes the band 0.83 eV wide at half its height in the cold, and 0.98 eV at 300 K. The two states' parabolas cross 0.80 eV up, which is the classical barrier to capture without light. Any error in HSE06's gap passes into these energies. Stiff modes rule the phonons' mean energy, so the Huang–Rhys factor is a lower bound. In our tests in GaN, this method's emission peaks were 0.15 to 0.9 eV too low.", "These further numbers aren't settled. A state at a charge of 0 isn't counted, since this method can't put a further, loosely held hole on the same footing as the trapped first one. If it is counted, then by r²SCAN's own states, at 0, −1 and −2, without the trapped one, (0/−1) lies 1.21 eV above the valence-band top.", "With the Fermi level at the valence-band top, Ba on Sr's site and a distant vacancy of Ba together cost 1.2 eV less, so there this vacancy may turn into such a pair. By this method a hole also traps itself in the perfect crystal, by 1.59 eV, so no more than the rest of its depth binds it to the defect.", "These numbers aren't settled, and are only for information. With the Fermi level at the valence-band top, the formation energy came out at 4.12 eV or less at a charge of 0. A bound isn't a run's energy, but that of the next charge with a weakly bound carrier added.", "F₂ is taken as no richer than at 1000 K and 1 bar, and all else is at 0 K. With the Fermi level less than 4.91 eV below the conduction-band bottom its energy is below zero, so it would form until it had pushed the Fermi level back.", "The size correction reaches 1.5 eV, so the energy at a charge of −2 is less sure. HSE06 often makes so wide a gap too narrow, by a few tenths of an eV or, in the widest, by over 2 eV, so levels may lie further from one edge or both than is given, and one just inside the true gap may be missed. The edges' error also passes into the formation energies of charged states, and of those with a shallow or localised carrier."]}, "run_times": {"this_property": ["Our DFT code, r²SCAN single point (12 atoms, 54 k-points): 6 s on 4 vCPUs (AMD EPYC).", "Our DFT code, HSE06 single point (12 atoms, 32 k-points): 12 s on 16 vCPUs (AMD EPYC).", "Our DFT code, r²SCAN single point with band energies (12 atoms, 5×5×5 k-mesh, bands at 4 k-points): 7 s on 4 vCPUs (AMD EPYC).", "Our DFT code, r²SCAN DFPT Γ-point phonons, permittivity and Born charges with their ground state (12 atoms, 54 k-points, further k-points of its own for the field's response): 15 s on 16 vCPUs (AMD EPYC).", "pydefect, finite-size charge corrections, 26 runs: 1 to 3 s each on 4 vCPUs, summing to 60 s.", "Its runs, timed or not, include those on the perfect crystal, and any on an element, but not those behind its hull of competing phases."]}}